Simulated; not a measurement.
{"formula": "Ca4SbAsO", "space_group": "I4mm", "property": "elastic stiffness", "method": {"name": "r²SCAN, from the stresses under strains of about 1% with the atoms relaxed, at 0 K", "program": "dft", "known_error": "In our tests of r²SCAN on semiconductors and insulators without moments, the bulk modulus was typically 6% from the measured one (167 crystals), and the shear modulus 4%, mostly too high (57)."}, "notes": ["The constants are the independent ones, in Voigt's notation, with x along a and y in the plane of a and b.", "The first three moduli are a polycrystal's, as Hill's means of Reuss's and Voigt's bounds, and they give the sound speeds and the Debye temperature. The hydrostatic bulk modulus is a single crystal's, in the limit of zero pressure. The minimum conductivity is Cahill's estimate of what vibrations alone would carry in the same solid fully disordered, at high temperature, and isn't the crystal's.", "An elastically stable crystal can still have unstable vibrations.", "The values leave out spin–orbit coupling.", "The remaining notes are on the crystal's structure and ground state.", "The gap in r²SCAN is typically 20 to 30% too narrow, by our tests.", "With spin–orbit coupling a gap in r²SCAN is usually too narrow, so it needn't be nearer the real one than the gap without."], "values": {"bulk_modulus_GPa": 54.0, "shear_modulus_GPa": 39.0, "young_modulus_GPa": 94.4, "poisson_ratio": 0.21, "elastically_stable": true, "elastic_constants_GPa": {"C11": 117, "C12": 28.0, "C13": 27.5, "C33": 88.6, "C44": 36.3, "C66": 43.9}, "density_g_per_cm3": 3.64, "hydrostatic_bulk_modulus_GPa": 53.5, "bulk_modulus_bounds_GPa": [53.5, 54.4], "shear_modulus_bounds_GPa": [38.7, 39.3], "universal_anisotropy_index": 0.1, "bulk_over_shear_modulus": 1.38, "young_moduli_along_x_y_z_GPa": [105, 105, 78.2], "linear_compressibilities_along_x_y_z_per_TPa": [5.37, 5.37, 7.95], "longitudinal_sound_speed_km_per_s": 5.4, "transverse_sound_speed_km_per_s": 3.27, "mean_sound_speed_km_per_s": 3.62, "debye_temperature_K": 372, "minimum_lattice_thermal_conductivity_W_per_m_K": 0.79}, "structure": {"cell": {"a": 4.594, "c": 16.121}, "sites": [["Ca", "2a", 0, 0, 0], ["Ca", "2a", 0, 0, 0.3458], ["Ca", "4b", 0, 0.5, 0.1581], ["Sb", "2a", 0, 0, 0.8026], ["As", "2a", 0, 0, 0.5286], ["O", "2a", 0, 0, 0.1462]], "relaxed_in": "r²SCAN", "starting_structure": "a calculated one, made by putting other elements into a structure from the Materials Project or the Crystallography Open Database and relaxing it with the learned potential PET-OMat"}, "ground_state": {"method": "r²SCAN", "program": "dft", "energy_above_hull_meV_per_atom": 1, "magnetic_order": "none"}, "run_times": {"this_property": ["r²SCAN relaxation in a fixed cell for the elastic constants, 5 runs (7 atoms, 100 k-points): from 13 s (2 steps) to 33 s (5 steps) on 4 vCPUs (AMD EPYC), summing to 2.4 min."]}}